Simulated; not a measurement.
{"fragment": "Ir(C2H4)2Cp", "formula": "IrC9H13", "abbreviations": {"Cp": "cyclopentadienyl, C5H5"}, "face": "Ir(211)", "about": "Part of a network of reactions for the thermal atomic layer deposition of Ir on itself. The slab was cut from the crystal at rev-vdW-DF2's lattice (a = 3.859 Å), and is 8.5 Å thick, with its lowest 50% of atoms held. It has (111) terraces three atoms wide, between (100) steps. In rev-vdW-DF2's tests of this slab with Cl, CO and an adatom, a finer k-mesh than the energies' moved an energy of adsorption by up to 0.008 eV (0.4%), a wider cell (where the site was the same) by 0.009 eV (0.5%), and more held layers by 0.02 eV (1.2%), where the percentages are of those energies' mean size.", "method": "Plane-wave PAW DFT. rev-vdW-DF2 made the structures and vibrations, from starts that learned potentials proposed, and r²SCAN+rVV10, optB88-vdW and RPBE are single points on those structures. optB88-vdW is close kin to rev-vdW-DF2, so their agreement shows little, and RPBE has no dispersion, so it binds large fragments too weakly. A star marks what is adsorbed. Each fragment is alone in its cell on a clean face, where a film that grows is crowded and rough. Energies are electronic, with no zero-point energy unless they say so. The slab is Ir120, with its lowest 60 atoms held, in a cell of 1.82 nm² by 27.5 Å, with a dipole correction. Its k-mesh is 2×2 shifted for structures and 2×2 shifted for energies, which are extrapolated from a Gaussian smearing of 0.2 eV. Each energy had a search for lower electronic states. rev-vdW-DF2's also tested for a magnet, and the other methods have spin only where it found one. Free molecules and solids were relaxed in rev-vdW-DF2 too, in cells and meshes of their own, and each method has one cutoff for them and the slab. Atoms count as bonded within 1.22 times the sum of their covalent radii plus 0.1 Å, and hollows of different stacking aren't told apart. Wavenumbers are with the slab held still, so by the reduced mass the stretch of a bond to one of its atoms is too low, by up to about half where that atom is much the lighter.", "search": "The learned potential PET-MAD relaxed 112 starts, which were made by bringing the free molecule down onto the face, and as that could put its centre on the slab, 24 more that were docked. It then tried 96 changes to the lowest. Another learned potential relaxed 144 more starts. DFT relaxed 5 of the proposed structures. Its state came from none of those searches' starts, but from a second search or a saddle's descent.", "known_errors": ["Against 9 binding energies of H, O and small molecules on Ru, Rh and Ir, derived from measurements, the mean absolute error was 0.33 eV (29% of the mean size) in rev-vdW-DF2, 0.49 (43%) in r²SCAN+rVV10, 0.33 (29%) in optB88-vdW and 0.29 (25%) in RPBE. In rev-vdW-DF2, all of them were too strong. RPBE's error is mostly that of NH₃ and two alkanes, which it binds too weakly or not at all. In rev-vdW-DF2, 7 differences between them of over 0.2 eV (0.61 on average) were 25% off, and 100% had the right sign. So rev-vdW-DF2 missed our pass mark (0.2 eV and 25%, with differences under 50% off and 85% right in sign). Trends between faces are barely tested. No measured case had a halogen, a precursor or a large ligand, or was on Mo or a compound.", "In all 26 whole reactions that were checked against tabulated enthalpies (of metal halides, carbonyls and RuO₄), all four methods put the way from the gaseous precursor to the film too far uphill, by a mean 1.6 to 1.9 eV a molecule (47% to 57% of the mean size). Their spread doesn't show this error, and how it's shared among the steps is unknown.", "A random 75 early fragments were searched again, about three times as hard and from another seed. In rev-vdW-DF2 that found a state over 0.1 eV lower (3% of a mean formation energy) in 6 of them, by at most 0.8 eV. The larger ones among them had had about 50 to 65 starts on PET-MAD, where later ones have 112."], "first_starts_that_became_something_else_on_PET-MAD": {"Ir(CH2CH)(C2H4)(Cp)* + H*": 10, "IrH(CH2CH)(C2H4)(Cp)*": 2, "Ir(cyclo[CCHCHCHCH])(C2H4)2* + H*": 2}, "in_rev-vdW-DF2": {"bonded": "Ir to 5 Ir; C to 1 Ir (×6); H to 1 Ir", "bonds_to_the_slab_Å": {"Ir1–Ir(s)": [2.59, 2.7, 2.76, 2.9, 2.96], "C2–Ir(s)": [2.09], "H3–Ir(s)": [1.96], "C11–Ir(s)": [2.12], "C14–Ir(s)": [2.22], "C18–Ir(s)": [2.21], "C20–Ir(s)": [2.18], "C22–Ir(s)": [2.18]}, "own_bonds_Å": {"C2–H3": 1.18, "Ir1–C5": 2.14, "C2–C5": 1.5, "Ir1–C8": 2.12, "C8–C11": 1.49, "Ir1–C16": 2.28, "C14–C16": 1.52, "C16–C18": 1.52, "C18–C20": 1.44, "C14–C22": 1.44, "C20–C22": 1.48}, "bader_charge_e": -0.28, "bader_charges_e": {"Ir1": 0.32, "C2": -0.17, "C5": -0.08, "C8": -0.1, "C11": -0.13, "C14": -0.09, "C16": -0.1, "C18": -0.09, "C20": -0.09, "C22": -0.1}, "work_function_eV": {"clean": 5.53, "with_it": 4.72}, "d_band_centre_of_the_bonded_atoms_when_clean_eV": -2.04, "largest_move_of_a_slab_atom_Å": 0.14, "wavenumbers_cm-1": "48 51 70 87 129 142 148 171 206 215 239 246 313 384 402 435 442 507 519 558 561 576 591 697 714 732 736 787 804 826 900 903 937 940 949 963 970 982 988 1024 1034 1041 1048 1074 1130 1156 1172 1179 1222 1281 1306 1314 1343 1356 1377 1393 2120 2841 2888 2903 2905 2953 2956 2976 2982 3075 3081 3088 3095", "poses_and_their_eV_above_it_on_the_structures_mesh": [["Ir to 5 Ir; C to 1 Ir (×6); H to 1 Ir", 0.0], ["Ir to 3 Ir; C to 1 Ir (×5)", 1.23], ["Ir to 3 Ir; C to 2 Ir; H to 1 Ir; C to 1 Ir", 1.49]], "structure_Å": "Ir1 0.00 0.00 0.94; C2 -1.30 -2.57 1.80; H3 -1.07 -3.72 1.78; H4 -2.10 -2.48 2.56; C5 -0.05 -1.80 2.09; H6 0.03 -1.52 3.16; H7 0.86 -2.35 1.78; C8 -0.90 1.15 2.48; H9 -0.76 0.60 3.42; H10 -0.31 2.08 2.51; C11 -2.33 1.40 2.15; H12 -3.04 0.73 2.66; H13 -2.64 2.45 2.31; C14 2.61 1.80 1.98; H15 2.07 2.69 2.31; C16 1.94 0.44 2.06; H17 1.50 0.34 3.07; C18 3.13 -0.51 1.99; H19 3.02 -1.54 2.33; C20 4.36 0.22 2.17; H21 5.27 -0.18 2.62; C22 4.04 1.66 2.17; H23 4.69 2.41 2.64; Ir(s) -0.50 1.40 -1.39; Ir(s) 0.06 -1.32 -1.42; Ir(s) 1.90 0.46 -0.76; Ir(s) -2.68 0.94 0.10; Ir(s) -2.14 -1.75 0.06; Ir(s) -1.62 -4.43 0.03; Ir(s) 3.69 2.24 0.09; Ir(s) 4.25 -0.46 0.09"}, "doubts": ["Some of these results are doubtful; see the notes after them."], "notes_on_the_results": {"doubts": ["It has a ring that lies on the slab, and holds its Ir by only one carbon, so it's well on the way to splitting.", "In DFT 1 of its 5 starts didn't stay whole, and the lowest of those became Ir(CH2CH)(C2H4)(Cp)* + H*, so this minimum may be a high and short-lived one, whose energy is no guide to how strongly the face binds it."]}, "run_times": ["a search for a fragment's poses with the learned potential PET-MAD (143 atoms): 3,011 s on 16 vCPUs (Intel Xeon).", "relaxations with a learned potential, and not DFT (143 atoms): 48 s on one shared H100.", "rev-vdW-DF2 relaxation of a slab, 6 runs (120 to 143 atoms): 117 to 2,506 s each on 16 vCPUs (AMD EPYC, Intel Xeon).", "rev-vdW-DF2 single point on a slab, with a search for lower electronic states, 3 runs (120 to 143 atoms): 104 to 700 s each on 16 vCPUs (AMD EPYC).", "r²SCAN+rVV10 single point on a slab, with a search for lower electronic states, 2 runs (120 to 143 atoms): 311 to 324 s each on 16 vCPUs (AMD EPYC).", "optB88-vdW single point on a slab, with a search for lower electronic states, 2 runs (120 to 143 atoms): 120 to 134 s each on 16 vCPUs (AMD EPYC).", "RPBE single point on a slab, with a search for lower electronic states, 2 runs (120 to 143 atoms): 76 to 92 s each on 16 vCPUs (AMD EPYC).", "rev-vdW-DF2 force constants of an adsorbate by finite differences in the DFT code, 4 runs (143 atoms): 1,714 to 3,358 s each on 16 vCPUs (AMD EPYC, Intel Xeon)."]}